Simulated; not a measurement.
{"material": "amorphous SiO₂/largely crystalline HfO₂ with an oxide layer of 75% Ge and 25% Sc", "family": "dipole layers between amorphous silica and largely crystalline hafnia", "design": {"dopant": "Ge", "codopant": "Sc", "share": 25}, "added_cations_1e14_per_cm2": {"Ge": 5.44, "Sc": 1.81}, "method": "Learned potentials made this structure. NEP89 quenched the two films, and PET-MAD relaxed them, and then, with every mass set to 25 u, melted the middle of the stack at 5000 K, held it at 3200 K for 4.5 ps, cooled it to 1400 K in 9 ps and then to 100 K, and relaxed it. r²SCAN at 500 eV (PAW, Γ point, dipole correction) then relaxed it for up to 12 steps, towards 0.12 eV/Å. Atoms tagged 0 stayed where the potentials put them, and those tagged 2 moved as one body. The undoped stacks' and crystalline oxides' values were calculated beforehand in the DFT code, with the same PAW files. A threshold shift is the vacuum step of a blank, which is the same stack with a layer of HfO₂, less this stack's.", "check_against_measurements": "This method missed its check: for six elements, differences between mean shifts were 0.32 V off, where 0.25 was allowed and predicting no change gives 0.44. That supports a large change's direction, and not its size. The other quantities are unchecked. No measured shift was compared for Ge. Measured with Sc alone, in other stacks: −0.05 V for a whole film of its oxide, with fixed charge taken out (Adachi et al., ECS Transactions 11(4), 157, 2007).", "limits": "There is no silicon channel, gate metal or fixed charge, and the layer was put at the interface by hand. The potentials have no explicit long-range electrostatics. PET-MAD's energies favour large dipoles more than r²SCAN's do, so it probably exaggerates differences between layers. The slab's free faces can set its gap. The melt's height is fixed by an assumed volume for each oxide, which the added thickness mostly repeats.", "note": "This is one small glass. Its step scatters from glass to glass by 0.6 to 1.2 V, depending on the layer, so only the mean of many is a prediction. A state's shares are as the DFT code divides it among the atoms, and another division would give other shares.", "zero_of_the_shifts": "The blank only adds HfO₂ to HfO₂, which should shift nothing, yet its vacuum step lies 0.26 ± 0.05 V from that of the stack with no layer, for an unknown cause. So the zero of these shifts is unsure by about that much, and those from the blank were mostly more negative than the measured ones. This layer's mean shift is negative from the blank and positive from the stack with no layer, so the calculation doesn't show which way it moves a threshold.", "threshold_shift_of_all_cells_V": {"mean": -0.176, "standard_error": 0.079, "cells": 125, "mean_from_the_stack_with_no_layer": 0.093}, "r2SCAN": {"vacuum_step_hafnia_less_silica_eV": -0.634, "slab_gap_eV": 3.909, "highest_filled_state_shares": {"O": 0.95, "Si": 0.0, "Hf": 0.05, "Ge": 0.0, "Sc": 0.0}, "lowest_empty_state_shares": {"O": 0.58, "Si": 0.01, "Hf": 0.09, "Ge": 0.24, "Sc": 0.08}, "threshold_shift_V": -0.859, "largest_force_left_eV_per_angstrom": 0.158, "dopants": {"Ge": {"effective_coordination_number": 4.11, "oxygen_bond_angstrom": 1.774, "share_of_its_oxygens_on_Si": 0.1, "share_of_its_oxygens_on_Hf": 0.67}, "Sc": {"effective_coordination_number": 3.96, "oxygen_bond_angstrom": 2.039, "share_of_its_oxygens_on_Si": 0.0, "share_of_its_oxygens_on_Hf": 0.67}}, "Si_O_Si_bridges": 47, "oxygens_on_one_Si": 2, "O_O_bonds": 0}, "HSE06_on_that_structure": {"vacuum_step_hafnia_less_silica_eV": -0.699, "slab_gap_eV": 5.009}, "structure_from_the_learned_potentials": {"cell_angstrom": [10.5, 10.5, 29.0], "elements": "O Si Si O O Si Si O O Si O O Si O O O O O Si O O O O O O O O O Si O O Si O O O Si Si O O O Si O O O Si O O Si O O Si Si Si O Si O O O O Si O O Si Si Si O Si Si O O O O Hf Hf O Hf Hf O O O Hf Hf O O O O O O O O O O Hf O O O Hf Hf Hf O O O O O O Hf O Hf O O O O O O O O O Hf Hf Hf O O O Hf O O O Hf O O Hf Hf Hf O O Hf O O Hf O O Hf O Hf O O O O O Ge Ge O Ge O O O O O Sc Sc O O Ge Ge O O Ge", "tags": "10001011111010010011000010101010111011110000100001011100011010100010011012111211221212221212222112122111222112121122222121111112121121222211112211111111111111111111111", "positions_angstrom": [[10.245, 0.103, 9.915], [2.773, 7.508, 6.065], [5.548, 6.995, 6.869], [3.584, 1.217, 7.81], [2.655, 1.594, 10.254], [3.217, 6.475, 8.576], [10.47, 5.084, 10.586], [2.86, 2.634, 12.697], [4.417, 10.191, 9.876], [4.626, 9.845, 11.462], [8.31, 2.525, 9.174], [2.497, 7.604, 7.665], [2.43, 1.337, 11.842], [8.548, 8.969, 5.907], [0.393, 4.509, 6.644], [0.096, 7.388, 14.27], [6.854, 7.806, 7.381], [10.115, 5.268, 9.007], [3.96, 1.167, 9.366], [4.579, 8.253, 11.701], [9.142, 8.653, 8.478], [6.147, 5.694, 6.108], [2.276, 0.732, 5.678], [8.913, 0.657, 7.444], [1.491, 4.547, 10.91], [10.33, 0.14, 5.3], [10.428, 9.097, 12.195], [8.212, 4.478, 7.351], [10.185, 0.072, 11.535], [4.796, 1.503, 5.528], [9.316, 4.063, 11.117], [2.027, 4.667, 6.598], [2.885, 6.602, 10.125], [8.723, 0.39, 12.075], [5.184, 2.164, 9.754], [0.05, 9.358, 8.898], [5.407, 3.76, 9.552], [3.391, 0.08, 12.253], [6.036, 10.458, 11.994], [2.061, 7.86, 12.317], [6.69, 4.342, 6.808], [7.545, 0.778, 5.184], [4.416, 7.71, 5.913], [2.776, 3.269, 6.188], [7.313, 0.704, 11.362], [5.593, 3.934, 7.951], [2.401, 5.958, 5.63], [9.656, 5.201, 7.459], [9.346, 6.672, 6.848], [7.279, 2.314, 11.57], [8.824, 0.057, 5.912], [2.977, 5.222, 11.01], [0.726, 7.883, 11.431], [0.893, 8.369, 9.878], [1.202, 10.078, 6.005], [2.55, 5.073, 8.086], [4.798, 6.534, 8.23], [10.389, 6.501, 11.377], [4.106, 4.368, 10.26], [6.364, 1.635, 5.941], [6.755, 4.38, 10.218], [6.475, 1.238, 7.523], [7.977, 3.355, 10.546], [3.366, 1.736, 6.295], [7.773, 1.135, 8.507], [0.888, 9.844, 7.596], [3.57, 7.422, 12.683], [8.456, 7.984, 7.173], [6.737, 3.186, 5.696], [3.562, 5.791, 12.423], [7.393, 0.228, 9.791], [1.851, 8.677, 5.412], [6.066, 0.581, 18.378], [4.547, 2.167, 23.39], [9.692, 8.67, 16.643], [8.056, 9.107, 19.656], [0.918, 3.723, 19.713], [2.796, 1.018, 23.814], [8.612, 9.964, 14.791], [9.198, 5.889, 16.909], [2.794, 10.084, 22.287], [6.299, 10.083, 22.285], [10.186, 2.101, 19.807], [4.546, 3.42, 21.808], [0.667, 0.864, 17.512], [6.298, 8.71, 23.755], [9.797, 8.709, 23.766], [8.057, 8.672, 21.804], [4.039, 7.837, 14.156], [2.794, 6.271, 23.816], [6.22, 9.918, 20.079], [4.546, 0.695, 21.999], [9.794, 4.829, 22.291], [8.046, 5.948, 21.996], [6.297, 1.018, 23.813], [2.827, 4.553, 20.097], [7.837, 5.711, 19.187], [4.546, 7.417, 23.387], [4.169, 2.951, 19.63], [1.038, 8.671, 21.804], [8.049, 3.422, 21.806], [9.164, 7.375, 19.258], [6.696, 7.411, 19.506], [8.054, 0.772, 18.893], [1.045, 0.698, 21.998], [2.793, 4.83, 22.294], [4.545, 5.945, 22.0], [0.986, 0.441, 19.416], [6.562, 4.651, 20.213], [6.298, 3.459, 23.761], [2.684, 9.962, 20.203], [8.048, 0.698, 21.995], [4.665, 9.186, 16.808], [1.32, 6.294, 19.16], [1.045, 3.42, 21.811], [2.792, 8.71, 23.755], [6.296, 6.27, 23.814], [8.048, 2.165, 23.389], [6.296, 4.831, 22.29], [5.538, 7.605, 17.837], [4.547, 8.67, 21.804], [7.133, 9.229, 17.615], [1.274, 3.716, 17.66], [8.131, 2.544, 19.893], [3.968, 6.737, 16.568], [9.85, 9.955, 20.231], [9.606, 4.664, 20.139], [8.048, 7.417, 23.386], [9.608, 2.832, 15.963], [9.792, 3.457, 23.765], [0.048, 7.285, 17.815], [10.473, 5.659, 15.027], [1.043, 7.418, 23.388], [2.312, 2.075, 19.705], [9.793, 6.266, 23.816], [9.796, 10.079, 22.289], [9.796, 1.014, 23.816], [1.044, 5.946, 22.0], [2.274, 8.007, 19.997], [0.856, 1.02, 12.138], [6.08, 2.098, 19.786], [2.831, 5.633, 17.876], [2.796, 3.46, 23.766], [1.045, 2.164, 23.393], [7.031, 7.538, 15.638], [8.137, 3.637, 18.22], [6.747, 1.681, 16.66], [1.324, 6.212, 16.577], [4.318, 4.245, 18.023], [0.7, 2.343, 16.65], [2.4, 3.256, 14.263], [1.966, 9.066, 15.612], [8.031, 8.962, 16.035], [1.219, 4.496, 14.06], [3.815, 7.186, 19.005], [6.653, 5.925, 17.479], [1.171, 8.833, 18.611], [1.599, 1.978, 15.203], [5.038, 3.098, 16.522], [0.147, 9.196, 14.767], [4.424, 1.691, 17.925], [3.814, 3.634, 15.165], [7.995, 2.916, 16.611], [7.629, 5.821, 15.896], [6.898, 4.069, 15.811], [8.572, 5.468, 14.463], [3.5, 8.322, 15.756]]}, "structure_after_r2SCAN": {"cell_angstrom": [10.5, 10.5, 29.0], "elements": "O Si Si O O Si Si O O Si O O Si O O O O O Si O O O O O O O O O Si O O Si O O O Si Si O O O Si O O O Si O O Si O O Si Si Si O Si O O O O Si O O Si Si Si O Si Si O O O O Hf Hf O Hf Hf O O O Hf Hf O O O O O O O O O O Hf O O O Hf Hf Hf O O O O O O Hf O Hf O O O O O O O O O Hf Hf Hf O O O Hf O O O Hf O O Hf Hf Hf O O Hf O O Hf O O Hf O Hf O O O O O Ge Ge O Ge O O O O O Sc Sc O O Ge Ge O O Ge", "tags": "10001011111010010011000010101010111011110000100001011100011010100010011012111211221212221212222112122111222112121122222121111112121121222211112211111111111111111111111", "positions_angstrom": [[10.176, 0.061, 9.934], [2.773, 7.508, 6.065], [5.548, 6.995, 6.869], [3.584, 1.217, 7.81], [2.675, 1.584, 10.329], [3.217, 6.475, 8.576], [10.469, 5.015, 10.563], [2.677, 2.376, 12.967], [4.368, 10.142, 9.87], [4.584, 9.763, 11.455], [8.302, 2.516, 9.177], [2.497, 7.604, 7.665], [2.374, 1.208, 11.887], [8.548, 8.969, 5.907], [0.393, 4.509, 6.644], [-0.489, 6.729, 13.893], [6.854, 7.806, 7.381], [10.115, 5.268, 9.007], [3.94, 1.14, 9.381], [4.534, 8.18, 11.756], [9.142, 8.653, 8.478], [6.147, 5.694, 6.108], [2.276, 0.732, 5.678], [8.913, 0.657, 7.444], [1.487, 4.481, 10.898], [10.33, 0.14, 5.3], [10.28, 8.947, 12.16], [8.212, 4.478, 7.351], [10.103, -0.045, 11.557], [4.796, 1.503, 5.528], [9.311, 4.013, 11.114], [2.027, 4.667, 6.598], [2.875, 6.569, 10.123], [8.648, 0.277, 12.121], [5.177, 2.131, 9.746], [0.05, 9.358, 8.898], [5.397, 3.73, 9.55], [3.346, -0.041, 12.254], [5.985, 10.408, 11.963], [1.976, 7.8, 12.307], [6.69, 4.342, 6.808], [7.545, 0.778, 5.184], [4.416, 7.71, 5.913], [2.776, 3.269, 6.188], [7.275, 0.648, 11.359], [5.593, 3.934, 7.951], [2.401, 5.958, 5.63], [9.656, 5.201, 7.459], [9.346, 6.672, 6.848], [7.284, 2.255, 11.576], [8.824, 0.057, 5.912], [2.958, 5.184, 11.0], [0.677, 7.822, 11.383], [0.917, 8.378, 9.864], [1.202, 10.078, 6.005], [2.55, 5.073, 8.086], [4.798, 6.534, 8.23], [10.362, 6.451, 11.267], [4.098, 4.336, 10.264], [6.364, 1.635, 5.941], [6.74, 4.335, 10.235], [6.475, 1.238, 7.523], [7.96, 3.317, 10.564], [3.366, 1.736, 6.295], [7.773, 1.135, 8.507], [0.888, 9.844, 7.596], [3.478, 7.361, 12.701], [8.456, 7.984, 7.173], [6.737, 3.186, 5.696], [3.484, 5.734, 12.434], [7.382, 0.213, 9.78], [1.851, 8.677, 5.412], [5.233, -0.526, 18.179], [3.758, 0.994, 23.233], [9.001, 7.403, 16.339], [7.284, 8.022, 19.513], [0.172, 2.635, 19.537], [2.007, -0.155, 23.657], [7.911, 9.03, 14.753], [8.425, 4.764, 16.724], [2.005, 8.911, 22.129], [5.51, 8.91, 22.128], [9.415, 0.991, 19.587], [3.757, 2.246, 21.651], [-0.045, -0.231, 17.258], [5.51, 7.537, 23.598], [9.008, 7.536, 23.609], [7.268, 7.498, 21.646], [3.817, 7.767, 14.211], [2.005, 5.098, 23.658], [5.434, 8.79, 19.896], [3.758, -0.478, 21.842], [9.005, 3.656, 22.134], [7.257, 4.774, 21.838], [5.508, -0.155, 23.656], [2.028, 3.387, 20.064], [7.055, 4.564, 19.03], [3.757, 6.244, 23.23], [3.382, 1.886, 19.498], [0.249, 7.498, 21.646], [7.26, 2.248, 21.649], [8.37, 6.254, 19.104], [5.921, 6.274, 19.34], [7.247, -0.34, 18.723], [0.256, -0.475, 21.84], [2.004, 3.657, 22.136], [3.756, 4.772, 21.843], [0.206, -0.666, 19.211], [5.802, 3.491, 20.044], [5.509, 2.286, 23.604], [1.879, 8.807, 20.028], [7.259, -0.475, 21.837], [3.995, 8.397, 16.991], [0.674, 5.114, 18.836], [0.256, 2.247, 21.654], [2.003, 7.537, 23.597], [5.507, 5.096, 23.656], [7.259, 0.992, 23.231], [5.507, 3.658, 22.133], [4.884, 6.57, 17.672], [3.758, 7.497, 21.646], [6.495, 8.133, 17.481], [0.436, 2.677, 17.484], [7.337, 1.412, 19.711], [3.252, 5.999, 16.236], [9.078, 8.841, 20.059], [8.825, 3.551, 19.959], [7.259, 6.244, 23.229], [8.811, 1.589, 15.773], [9.003, 2.284, 23.607], [-0.732, 6.109, 17.712], [9.694, 5.038, 14.701], [0.254, 6.245, 23.23], [1.533, 0.957, 19.477], [9.004, 5.092, 23.658], [9.008, 8.906, 22.131], [9.007, -0.159, 23.658], [0.255, 4.773, 21.842], [1.569, 6.852, 19.767], [0.803, 0.872, 12.106], [5.267, 0.97, 19.614], [2.153, 4.63, 17.35], [2.007, 2.287, 23.609], [0.256, 0.991, 23.236], [6.228, 6.513, 15.591], [7.333, 2.519, 18.028], [5.906, 0.652, 16.506], [0.532, 5.269, 16.253], [3.6, 3.276, 17.992], [-0.068, 1.31, 16.479], [1.626, 2.706, 14.34], [1.345, 8.316, 15.511], [7.331, 7.891, 15.879], [0.346, 3.724, 13.815], [3.076, 6.108, 18.694], [5.851, 4.794, 17.297], [0.375, 7.682, 18.436], [0.947, 1.224, 15.039], [4.245, 2.177, 16.48], [-0.506, 8.412, 14.729], [3.635, 0.736, 17.71], [2.695, 3.274, 15.613], [7.216, 1.81, 16.41], [6.874, 4.759, 15.734], [6.193, 3.013, 15.563], [7.783, 4.736, 14.233], [2.916, 7.707, 15.729]]}, "run_times": ["melt and quench of 2 cells with the learned potential PET-MAD, 64 runs (167 atoms): 2,068 to 11,118 s each on 4 vCPUs (AMD EPYC, Intel Xeon).", "r²SCAN relaxation, 128 runs (167 atoms): 99 to 1,210 s each on 16 vCPUs (AMD EPYC, Intel Xeon).", "HSE06 single point, 4 runs (167 atoms): 429 to 736 s each on 16 vCPUs (AMD EPYC)."]}